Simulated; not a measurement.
{"property": "capture of carriers at a defect's level", "host": "hexagonal La₂O₃", "formula": "La2O3", "space_group": "P-3m1", "defect": "Ni on a site of La", "symbol": "Ni_La", "level": "(-2/-3)", "series": ["Capture at the levels of Ni_La in hexagonal La₂O₃", "Capture at the (-2/-3) level of Ni_La in hexagonal La₂O₃, alone and with a neighbouring defect", "Capture at the (-2/-3) level of defects on a site of La in hexagonal La₂O₃", "Capture at the (-2/-3) level of Ni on a cation's site, in several hosts"], "method": "Every value is calculated by DFT, and not measured, in our plane-wave PAW DFT code. Each is under its method's name: the screened hybrid HSE06; DD-r²SCAN, which is r²SCAN with a share of 1/ε∞ = 0.225 of unscreened exact exchange; the middle-range hybrid HISS; or plain r²SCAN, whose gap is too narrow. The cell has 120 sites, on r²SCAN's lattice, with one mean-value k-point and smooth cutoffs centred on 510 eV (HSE06 and HISS) and 540 eV (DD-r²SCAN and r²SCAN). Each charge's start came from a search of many sites, shapes and spins in r²SCAN and HSE06. HSE06 relaxed those starts. To find two states that a downhill path joins, one charge's structure is then given the other charge and relaxed. Each method relaxed both states at those spins, and followed each along the line through the minima, with closed shells kept unpolarised. Lower electronic states were searched for at both minima's structures, and not at the other points. The points take a looser SCF tolerance than the default, which moved a test's energy by under 0.2 meV. Where the carrier leaves its orbital on the defect, the difference of the two curves is extended as a straight line. Levels have Kumagai and Oba's correction (Phys. Rev. B 89, 195205), and count from that method's own band edges. The ions beyond the cell are added, as a second vibration that a point charge displaces, to the relaxation energies, Huang–Rhys factors, light, barriers and cross-sections. Cross-sections follow Alkauskas, Yan and Van de Walle (Phys. Rev. B 90, 075202), on each method's anharmonic curves. All take HSE06's electron–phonon coupling with the bands within 26 meV of the edge, uncorrected for the cell's charge, and a point charge's Sommerfeld factor at HSE06's harmonic mean mass. That analysis is by our own code. There is no spin–orbit coupling, dispersion term, vibrational entropy or narrowing of the gap by vibrations.", "lab_check": {"result": "This kind missed most of the marks that were set before it was compared with measurements. Only its levels passed. The figures are HSE06's, mostly for Si, Ge and GaN, and no gate oxide or silicon nitride was checked.", "levels": "Passed in HSE06 and DD-r²SCAN, and missed in the other two. 55 of 57 were found, and missed by 0.13 eV on average (10% of the gap), and by up to 0.67. DD-r²SCAN's missed by 0.13, HISS's by 0.18 and r²SCAN's by 0.28. Differences within a host missed by 0.14 eV, which is 90% of their mean size, though those over 0.2 eV had the right sign in 93% of pairs. The only three in oxides (Ga₂O₃ and ZnO) were all about 0.4 eV too shallow (34 to 71% of their depth). HSE06's gaps of GaN and AlN are 8% too narrow, and the other hybrids' 5 to 16% too wide. Oxides' gaps may be further off.", "relaxation_energies": "Missed. 20 were too large by 0.17 eV on average (53% of the measured mean), as an offset and not a factor, and the other hybrids' were larger still. In GaN about 0.07 eV of that comes from how the measured ones are defined. Changes within a host were good to 28%, and those over 0.1 eV had the right sign in 96% of pairs. Ten phonon energies were 37% too low, largely as they leave out the ions beyond the cell.", "light": "Missed. All 16 energies were too low, by 0.45 eV on average (17%; DD-r²SCAN's missed by 12% and HISS's by 11%) and by up to 1.3 in ZnO, though changes over 0.2 eV within a host all had the right sign. Ten widths in GaN were within 11% on average, but their order was unreliable.", "cross_sections": "Missed badly. 30 of 44 got a value. The 16 that release under three times their relaxation energy were off by a median factor of 10, and by up to 10⁵. The other 14 were off by a median factor of about 6,000, and by up to 10¹⁰ or more, nearly all too low, as were all 7 at attractive centres.", "barriers": "Missed. The cross-sections' own had a value for only 11, which missed by 0.02 eV on average, or as much as their size. Of the 16 classical barriers on the curves, 8 were under 0.1 eV, and the rest were 0.12 to 2.3 eV. So a high barrier or a small cross-section here doesn't show that the real capture is slow."}, "known_error": "A random sample, of 69 levels of 25 defects, was repeated in HSE06 in a cell about twice as large, at one k-point. In gaps over 2 eV the levels moved by 0.3% of the gap on average, the relaxation energies by 1.5% of their mean and the barriers by 5% of theirs. In narrower gaps those were 1.3%, 7% and 27%, the last mostly in a few cases. Cross-sections typically moved under twofold, but at worst by over 10⁵ (in Ge). By the later, fuller set of those repeats, about one in nine distances between the minima, and one in seven Huang–Rhys factors, moved by 10% or more. Searching 26 crossings in all coordinates changed their barriers by about 20% of their mean, and lowered 5 by over 0.1 eV. In a small cell, VASP's HSE06 repeated 172 sums of the two relaxation energies to 0.3% of their mean in the wider gaps, and to 0.5% in the narrower. In one more it ended in another electronic state, and was 55% higher. A barrier that rests on an extended curve is rough. Searching 47 defects again, with three times the random moves, found a state that was over 0.1 eV lower at 5 of their 154 stable charges (3%), all in oxides.", "definitions": "Q is the mass-weighted distance along the straight line from the higher charge's minimum (x = 0) to the lower's (x = 1). A charge's relaxation energy is its energy at the other's structure above its own minimum. Its phonon energy is from the cell's curvature along Q about that minimum, and its Huang–Rhys factor counts the phonons in its relaxation. A barrier on the curves is the least classical energy at which the two states meet, with the carrier at its band's edge. Tunnelling or a crossing off the line can make a real activation energy far lower, and a repulsive centre's field adds to it. Marcus's is (released − λ)²/4λ, for the mean relaxation energy λ, where the two are within twofold. A capture is inverted if it releases more than the final charge's relaxation energy. Light's energies are vertical ones, between the level and that band's edge. They're given where they lie in the gap and both charges keep the carrier on the defect, and don't show that it glows. A width is at half height, for a Gaussian. It takes one vibration along the line for all those in the cell, and so is narrower than they would give wherever soft and stiff ones both take part. A cross-section is for direct capture by many phonons alone, into one final structure, and is the coefficient over √(3kT/m), with the density-of-states mass. It leaves out capture through excited or hydrogen-like states, other vibrations, Auger capture and light, so a real one can be far larger. The carrier is taken to be in its band, though many oxides trap holes by themselves. A host's atom between the sites, with an empty site beside it, has sometimes just swung aside by about 1 Å, with its bonds whole. A small v is a vacancy.", "notes_with_values_in_HSE06_unless_they_name_another_method": ["In this host HSE06 traps a hole with no defect, about 0.29 eV from its band's edge. So a defect binds one only by as much as its level is deeper than that.", "Some of these results are doubtful; see the notes after them."], "band_gap_eV": {"HSE06": 5.24, "DD-r²SCAN": 6.03, "HISS": 5.89, "r²SCAN": 4.23}, "level_above_valence_band_eV": {"HSE06": 4.48, "DD-r²SCAN": 5.21, "HISS": 5.32, "r²SCAN": 3.4}, "distance_between_the_minima_u½Å": {"HSE06": 5.4, "DD-r²SCAN": 5.23, "HISS": 5.35, "r²SCAN": 5.06}, "longest_move_of_an_atom_Å": {"HSE06": 0.52, "DD-r²SCAN": 0.5, "HISS": 0.53, "r²SCAN": 0.5}, "part_of_each_relaxation_energy_from_ions_beyond_the_cell_eV": 0.31, "states": [{"charge": -2, "net_spin_μB": 1, "structure_in_HSE06": "One Ni lies between the sites, with 3 O at 1.94 to 2.10 Å and 2 La at 3.01 to 3.02 Å. A 7-fold site of La is empty, 1.17 Å from the Ni. Of the host's other atoms, these have drawn together: O–La from 3.68 to 2.69 Å.", "relaxation_energy_eV": {"HSE06": 1.23, "DD-r²SCAN": 1.26, "HISS": 1.29, "r²SCAN": 1.2}, "phonon_energy_meV": {"HSE06": 22, "DD-r²SCAN": 22, "HISS": 22, "r²SCAN": 23}, "Huang_Rhys_factor": {"HSE06": 47.0, "DD-r²SCAN": 48.0, "HISS": 49.0, "r²SCAN": 43.0}}, {"charge": -3, "net_spin_μB": 0, "structure_in_HSE06": "One O lies between the sites, with 4 La at 2.33 to 2.45 Å and 3 O at 2.86 to 2.91 Å. One Ni lies between the sites, with 2 O at 1.86 Å and 4 La at 3.02 to 3.06 Å. A 7-fold site of La is empty, 3.61 Å from the O and 1.32 Å from the Ni. A 4-fold site of O is empty, 1.17 Å from the O and 2.05 Å from the Ni. The two empty sites are 2.45 Å apart. Those two atoms are 3.14 Å apart.", "relaxation_energy_eV": {"HSE06": 1.56, "DD-r²SCAN": 1.61, "HISS": 1.69, "r²SCAN": 1.27}, "phonon_energy_meV": {"HSE06": 21, "DD-r²SCAN": 22, "HISS": 23, "r²SCAN": 21}, "Huang_Rhys_factor": {"HSE06": 63.0, "DD-r²SCAN": 63.0, "HISS": 66.0, "r²SCAN": 51.0}}], "electron_capture": {"reaction": "Ni_La(-2) + e⁻ → Ni_La(-3)", "centre": "repulsive", "energy_released_eV": {"HSE06": 0.76, "DD-r²SCAN": 0.82, "HISS": 0.57, "r²SCAN": 0.82}, "barrier_on_the_curves_eV": {"r²SCAN": 0.06}, "Marcus's_barrier_eV": {"HSE06": 0.07, "DD-r²SCAN": 0.07, "HISS": 0.14, "r²SCAN": 0.03}, "absorbed_light_that_frees_the_carrier_eV": {"HSE06": 1.99, "DD-r²SCAN": 2.08, "HISS": 1.86, "r²SCAN": 2.02}, "no_cross_section": "No usable electron–phonon coupling was obtained."}, "hole_capture": {"reaction": "Ni_La(-3) + h⁺ → Ni_La(-2)", "centre": "attractive", "energy_released_eV": {"HSE06": 4.48, "DD-r²SCAN": 5.21, "HISS": 5.32, "r²SCAN": 3.4}, "barrier_rests_on_an_extended_curve_in": "HSE06, DD-r²SCAN, HISS and r²SCAN", "barrier_on_the_curves_eV": {"DD-r²SCAN": "over 2.5", "HISS": "over 2.5"}, "Marcus's_barrier_eV": {"HSE06": 1.71, "DD-r²SCAN": 2.49, "HISS": 2.46, "r²SCAN": 0.95}, "emitted_light_eV": {"HSE06": 3.25, "DD-r²SCAN": 3.95, "HISS": 4.03, "r²SCAN": 2.2}, "no_cross_section": "No usable electron–phonon coupling was obtained."}, "agreement_between_methods": {"the_level_lies": {"in the gap's upper half": "HSE06, DD-r²SCAN, HISS and r²SCAN"}, "the_lower_barrier_on_the_curves_is": {"the electron's": "HSE06, DD-r²SCAN, HISS and r²SCAN"}, "the_electron's_capture_is": {"not inverted": "HSE06, DD-r²SCAN, HISS and r²SCAN"}, "the_hole's_capture_is": {"inverted": "HSE06, DD-r²SCAN, HISS and r²SCAN"}, "range_of_λ_among_the_hybrids_as_percent_of_its_mean": 7}, "atoms_in_HSE06": {"orbital_that_takes_the_carrier": "By Löwdin's projections at x = 0.4 and one k-point, which can make like atoms differ, it has 81% on Ni1 (mostly d), and 1% on the half of the atoms that is furthest from the defect.", "bonds_and_near_distances_that_change_most_Å_from_-2_to_-3": ["O3–Ni1 2.103 → 2.841", "La4–Ni1 3.501 → 3.021", "La3–Ni1 3.499 → 3.025", "O7–La6 2.687 → 2.454", "O3–La5 2.581 → 2.372", "La3–O9 2.698 → 2.839"], "columns": "atom | place at x = 0, in Å from the defect's middle | move to x = 1, in Å | moments at x = 0 and 1, in μB | Bader charges likewise", "nearest_atoms": ["Ni1 | 0.50 -0.28 -0.10 | -0.04 0.03 -0.52 | 0.96 0.00 | 0.63 0.12", "O1 | -0.47 -1.90 -0.56 | -0.01 0.04 -0.03 | 0.01 0.00 | -1.37 -1.35", "O2 | 1.41 1.37 -0.56 | -0.02 -0.01 -0.02 | 0.01 0.00 | -1.37 -1.35", "O3 | 1.61 -0.94 1.57 | 0.11 -0.06 0.25 | 0.04 0.00 | -1.43 -1.45", "O4 | -2.58 1.50 -0.67 | -0.03 0.03 -0.02 | 0.00 0.00 | -1.38 -1.38", "La1 | 3.45 0.25 0.09 | -0.08 -0.03 0.00 | -0.01 0.00 | 2.10 2.08", "La2 | 1.50 -3.13 0.08 | -0.03 0.07 0.00 | -0.01 0.00 | 2.11 2.09", "O5 | -2.73 -1.02 1.73 | -0.03 0.03 -0.03 | 0.00 0.00 | -1.45 -1.45", "O6 | -0.49 2.93 1.71 | -0.03 0.03 -0.04 | 0.00 0.00 | -1.45 -1.45", "O7 | -0.51 0.31 -3.24 | -0.08 0.06 -0.27 | 0.01 0.00 | -1.41 -1.41", "La3 | -0.47 -2.00 -2.99 | 0.03 0.08 0.01 | 0.00 0.00 | 2.12 2.06", "La4 | 1.52 1.41 -2.98 | -0.04 -0.06 0.02 | 0.00 0.00 | 2.12 2.06", "O8 | 3.51 -2.02 -0.57 | 0.01 -0.03 0.03 | 0.00 0.00 | -1.40 -1.40", "La5 | 3.40 -1.99 3.10 | 0.02 -0.01 0.04 | 0.01 0.00 | 2.13 2.11", "La6 | -0.52 0.32 -5.93 | -0.01 0.00 -0.03 | 0.00 0.00 | 2.14 2.13", "O9 | -0.49 -4.24 -4.50 | 0.00 -0.05 -0.05 | 0.00 0.00 | -1.48 -1.48"]}, "curves_in_HSE06": {"columns": "x | Q in u½Å | the cell's energy in eV above its own minimum, of Ni_La(-2) | of Ni_La(-3). Brackets mark a point that the curve leaves out, as one charge's electrons are changing their state there or before it, and a dash one that wasn't obtained.", "points": ["-0.84 | -4.54 | 2.674 | (4.373)", "-0.68 | -3.69 | 1.469 | (3.335)", "-0.51 | -2.73 | 0.660 | (2.580)", "-0.33 | -1.77 | 0.229 | (2.037)", "0.00 | 0.00 | 0.000 | 1.253", "0.20 | 1.08 | 0.056 | 0.847", "0.40 | 2.16 | 0.201 | 0.502", "0.60 | 3.24 | 0.417 | 0.235", "0.80 | 4.32 | (0.655) | 0.061", "1.00 | 5.40 | (0.918) | 0.000", "1.30 | 7.05 | (1.528) | 0.159", "1.59 | 8.57 | (2.411) | 0.617", "1.87 | 10.09 | (3.645) | 1.408", "2.16 | 11.69 | (5.305) | 2.589"]}, "host_crystal": {"primitive_cell_Å": ["3.9352 0.0000 0.0000", "-1.9676 3.4080 0.0000", "0.0000 0.0000 6.1270"], "supercell_matrix": [[2, 4, 0], [2, -2, 0], [-1, -2, -2]], "nearest_image_Å": 13.6, "means_over_directions_in_r²SCAN": {"optical_permittivity": 4.45, "static_permittivity": 26.2, "mean_longitudinal_optical_phonon_meV": 64}, "masses_of_one_band_and_valley_in_HSE06": {"electron": {"density_of_states": 1.0, "harmonic_mean": 1.0}, "hole": {"density_of_states": 2.3, "harmonic_mean": 1.9}}}, "notes_on_the_results": {"notes_with_values_in_HSE06_unless_they_name_another_method": ["In Ni_La(-2), Ni has left its site.", "In Ni_La(-3), Ni has left its site.", "At its own structure Ni_La(-3) has a lower electronic state than the one whose values are given: by 0.04 eV in DD-r²SCAN (net spin 0 μB) and 0.02 eV in HISS (net spin 0 μB).", "At the other charge's structure Ni_La(-3) has a lower electronic state than the one whose values are given: by 0.30 eV in HSE06 (net spin 0 μB), 0.47 eV in DD-r²SCAN (net spin 0 μB) and 0.53 eV in HISS (net spin 0 μB).", "When the lowest Ni_La(-3) was given a hole, it relaxed to a state 0.15 eV above the lowest Ni_La(-2).", "In HSE06, DD-r²SCAN, HISS and r²SCAN the carrier changes its orbital on the defect between the minima. The curves keep to one orbital, so barriers beyond that change are less sure."]}, "run_times": ["HSE06 relaxation and search for lower electronic states in our DFT code, 4 runs (120 atoms): 38 to 96 s each on one H100.", "HSE06 in our DFT code: both charges' relaxations, the points of both curves, and the searches for lower electronic states (120 atoms): 332 s on one H100.", "HSE06 relaxation of the perfect supercell, and band edges in the primitive cell, in our DFT code (120 atoms): 19 s on one H200.", "HSE06 electron–phonon couplings with the band edges in our DFT code (120 atoms): 86 s on one H100.", "DD-r²SCAN in our DFT code: both charges' relaxations, the points of both curves, and the searches for lower electronic states (120 atoms): 597 s on one H100.", "DD-r²SCAN relaxation of the perfect supercell, and band edges in the primitive cell, in our DFT code (120 atoms): 19 s on one H200.", "HISS in our DFT code: both charges' relaxations, the points of both curves, and the searches for lower electronic states (120 atoms): 546 s on one H100.", "HISS relaxation of the perfect supercell, and band edges in the primitive cell, in our DFT code (120 atoms): 31 s on one H200.", "r²SCAN in our DFT code: both charges' relaxations, the points of both curves, and the searches for lower electronic states (120 atoms): 1,612 s on 32 vCPUs (AMD EPYC 9755).", "r²SCAN relaxation of the perfect supercell, and band edges in the primitive cell, in our DFT code (120 atoms): 18 s on 32 vCPUs (AMD EPYC)."]}